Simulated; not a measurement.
{"property": "energy of a planar fault", "host": "BAs", "host_structure": "zinc-blende", "fault": "twin lamella three spacings thick on (1 1 1)", "series": ["The twin lamella three spacings thick on (1 1 1) in zinc-blende crystals", "Planar faults in zinc-blende BAs"], "definition": "The energy is the excess over the perfect crystal, for each unit of the fault's area. The energy is the whole inclusion's, with both its faces. A negative energy means that the faulted crystal lies below the perfect one.", "method": "r²SCAN in our DFT code, with plane waves and PAW, in a periodic cell of 36 atoms with no vacuum, and one fault in its 50 Å. The stacking defines the structure, so none was searched for. The atoms and the cell relaxed along the normal, keeping the threefold symmetry. The plane waves faded out smoothly about a cutoff of 390 eV, with Gaussian smearing of 0.01 eV, and energies are taken to zero width. It was relaxed on 8×8×1 k-points, and its energy is on 14×14×1. Our DFT code's search for lower electronic states ran on each final structure, and included magnetic ones. HSE06, PBEsol and LDA repeated it as single points on r²SCAN's structures, at 300, 300 and 300 eV. The structures were scaled by 0.997 for PBEsol and 0.989 for LDA, which brings the pure host to that functional's own volume. HSE06 took the coarser mesh, and its energies add r²SCAN's change from that to the finer one. TASK gave band edges alone. As one of a random few per cent, r²SCAN's single points were repeated in VASP 6.6.1, at 520 eV and from our DFT code's moments, on the coarser mesh and with our DFT code's change to the finer one added. There is no spin–orbit coupling, and no vibration or temperature. Neighbours are listed out to 2.53 Å, or to 1.22 times the nearest one's distance if that is more.", "known_errors": "Against measured intrinsic, I2 and single Shockley faults in 20 semiconductors, the median error was 10% (6 mJ/m²) in r²SCAN, 11% in HSE06, 18% in PBEsol and 29% in LDA. r²SCAN missed by a factor of 1.7 to 4.6 in ZnO, where it was low, and in GaN, InN, BeO, ZnS and ZnSe, where it was high. Other stackings' energies weren't checked. Cells half as long again moved 14 faults' energies by 1.2 mJ/m² (0.5%) on average, and at most by 9 (2.5%).", "fault_energy_mJ_per_m2": {"r2SCAN": 32.9, "HSE06": 29.7, "PBEsol": 0.8, "LDA": -0.7, "r2SCAN in VASP": 31.6}, "agreement": "A method is within 2 of zero, so the sign is unsure. They span 33.6, or 176% of their mean size.", "band_edges": {"about": "These are one-electron levels of the repeated cell, with no exciton. Each shift is from the perfect crystal's edge, aligned by the atoms' potentials midway between faults, and a narrowing over the gap means that the bands overlap. r²SCAN looked for the edges at the crystal's valleys and along lines of the plane's zone, and the other functionals took its best k-points, which are in the cell's first two reciprocal vectors. A share is a level's within 7 Å of a fault's middle, where 28% of the atoms lie. A level that the fault binds weakly or repels depends on the faults' spacing, and on the field that their steps of potential leave between them. A shift away from the gap comes from the repetition, and a lone fault has none. Against 12 measured falls of an exciton's energy at stacking faults, HSE06's narrowing had a median error of 23% (0.03 eV). It was within 15% for six of seven faults in 4H-SiC and 78% too large for the (4,1) fault, and 31 to 52% too small in GaN, ZnO and GaAs. Other boundaries' levels weren't checked. Cells half as long again moved five narrowings by 0.02 eV (14%) on average, and more than doubled 3C-SiC's, which is polar.", "HSE06": {"perfect_gap_eV": 1.827, "narrowing_eV": -0.008, "last_filled_level": {"shift_eV": 0.035, "share_near_a_fault": 0.52, "k_in_the_plane": [0.0, 0.0]}, "first_empty_level": {"shift_eV": 0.043, "share_near_a_fault": 0.1, "k_in_the_plane": [0.4, 0.0]}}, "r2SCAN": {"perfect_gap_eV": 1.375, "narrowing_eV": -0.006, "last_filled_level": {"shift_eV": 0.034, "share_near_a_fault": 0.5, "k_in_the_plane": [0.0, 0.0]}, "first_empty_level": {"shift_eV": 0.041, "share_near_a_fault": 0.11, "k_in_the_plane": [0.4, 0.0]}}, "TASK": {"perfect_gap_eV": 1.59, "narrowing_eV": -0.008, "last_filled_level": {"shift_eV": 0.036, "share_near_a_fault": 0.49, "k_in_the_plane": [0.0, 0.0]}, "first_empty_level": {"shift_eV": 0.044, "share_near_a_fault": 0.09, "k_in_the_plane": [0.4, 0.0]}}, "agreement_on_the_narrowing": "Every method is within 0.01 of zero."}, "rise_in_an_electron's_potential_energy_across_the_fault_towards_the_cation_face_eV": {"r2SCAN": -0.054, "HSE06": -0.062, "PBEsol": -0.056, "LDA": -0.056}, "at_the_fault_r2SCAN": {"energy_for_each_cell_of_the_plane_meV": 20.3, "area_of_that_cell_ang2": 9.91, "on_the_coarser_mesh_mJ_per_m2": 33.7, "expansion_along_the_normal_ang": 0.042, "before_relaxing_mJ_per_m2": 42.5, "layers_by_cubic_or_hexagonal_stacking": "ccccccchcchccccccc", "nearest_inequivalent_atoms": [{"element": "B", "height_ang": -5.2, "stacking": "hexagonal", "neighbours_ang": "3 As at 2.072, 1 As at 2.093", "bader_charge_e": 0.2}, {"element": "As", "height_ang": -3.11, "stacking": "hexagonal", "neighbours_ang": "3 B at 2.073, 1 B at 2.093", "bader_charge_e": -0.22}, {"element": "B", "height_ang": -2.41, "stacking": "cubic", "neighbours_ang": "1 As at 2.068, 3 As at 2.073", "bader_charge_e": 0.21}, {"element": "As", "height_ang": -0.34, "stacking": "cubic", "neighbours_ang": "4 B at 2.071", "bader_charge_e": -0.21}, {"element": "B", "height_ang": 0.35, "stacking": "cubic", "neighbours_ang": "4 As at 2.071", "bader_charge_e": 0.21}, {"element": "As", "height_ang": 2.42, "stacking": "cubic", "neighbours_ang": "4 B at 2.071", "bader_charge_e": -0.2}, {"element": "B", "height_ang": 3.11, "stacking": "hexagonal", "neighbours_ang": "3 As at 2.072, 1 As at 2.093", "bader_charge_e": 0.2}, {"element": "As", "height_ang": 5.2, "stacking": "hexagonal", "neighbours_ang": "3 B at 2.073, 1 B at 2.093", "bader_charge_e": -0.21}]}, "perfect_crystal_r2SCAN": {"space_group": "F-43m (216)", "unstrained_cell_to_which_the_indices_refer": {"a_ang": 4.785, "b_ang": 4.785, "c_ang": 4.785, "alpha": 90.0, "beta": 90.0, "gamma": 90.0}, "bulk_modulus_at_fixed_shape_and_sites_GPa": 141, "unstrained_gap_eV": 1.38, "atoms": [{"element": "As", "neighbours_ang": "4 B at 2.072", "bader_charge_e": -0.21}, {"element": "B", "neighbours_ang": "4 As at 2.072", "bader_charge_e": 0.21}]}, "structure_r2SCAN": {"space_group": "P3m1 (156)", "cell_ang": [[3.383, 0.0, 0.0], [1.692, 2.93, 0.0], [0.0, 0.0, 49.765]], "atoms_ang": ["B 0.000 0.000 -0.021", "As 0.000 0.000 2.051", "B 3.383 1.953 2.741", "As 3.383 1.953 4.813", "B 1.692 0.977 5.504", "As 1.692 0.977 7.575", "B 0.000 0.000 8.266", "As 0.000 0.000 10.338", "B 3.383 1.953 11.028", "As 3.383 1.953 13.100", "B 1.692 0.977 13.790", "As 1.692 0.977 15.862", "B 0.000 0.000 16.552", "As 0.000 0.000 18.623", "B 3.383 1.953 19.314", "As 3.383 1.953 21.408", "B 0.000 0.000 22.103", "As 0.000 0.000 24.171", "B 1.692 0.977 24.861", "As 1.692 0.977 26.931", "B 3.383 1.953 27.623", "As 3.383 1.953 29.716", "B 1.692 0.977 30.412", "As 1.692 0.977 32.480", "B 0.000 0.000 33.170", "As 0.000 0.000 35.242", "B 3.383 1.953 35.932", "As 3.383 1.953 38.004", "B 1.692 0.977 38.694", "As 1.692 0.977 40.766", "B 0.000 0.000 41.457", "As 0.000 0.000 43.529", "B 3.383 1.953 44.219", "As 3.383 1.953 46.291", "B 1.692 0.977 46.981", "As 1.692 0.977 49.053"]}, "run_times": ["r²SCAN relaxation of the perfect crystal, in our DFT code (2 atoms): 7 s on 8 vCPUs (AMD EPYC).", "r²SCAN relaxation of a fault, with single points of it and of the perfect crystal, in our DFT code (36 atoms): 128 s on 16 vCPUs (Intel Xeon 6975P-C).", "HSE06 single points on r²SCAN's structures, in our DFT code (36 atoms): 601 s on 16 vCPUs (Intel Xeon).", "PBEsol search for the perfect crystal's volume, in our DFT code (2 atoms): 7 s on 8 vCPUs (AMD EPYC).", "PBEsol single points on r²SCAN's structures, in our DFT code (36 atoms): 33 s on 16 vCPUs (Intel Xeon).", "LDA search for the perfect crystal's volume, in our DFT code (2 atoms): 5 s on 8 vCPUs (Intel Xeon).", "LDA single points on r²SCAN's structures, in our DFT code (36 atoms): 32 s on 16 vCPUs (AMD EPYC).", "TASK single points on r²SCAN's structures, in our DFT code (36 atoms): 104 s on 16 vCPUs (AMD EPYC)."]}